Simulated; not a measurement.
{"material": "V₃B₂ on H-terminated diamond(001)", "family": "contacts to diamond", "design": {"semiconductor": "diamond", "face": "(001)", "contact": "V3B2", "termination": "H"}, "name": "V₃B₂ on H-terminated diamond(001)", "semiconductor": "diamond", "semiconductor_face": "(001)", "contact": "V3B2", "contact_structure": "relaxed from COD 1510850", "contact_space_group": "P4/mbm", "spin": "none, so any magnetic order is left out", "terminating_element": "H", "segregated_element": null, "method": "Periodic cells of alternating semiconductor and contact, each with two interfaces and its own orientation of the contact, which takes the strain. The learned potential PET-MAD chose each cell's endings and arrangement. Our DFT code then relaxed all but the semiconductor's middle in r²SCAN (PAW, 480 eV). A barrier joins r²SCAN's Fermi level to the bulk's HSE06 band edges through the electrostatic potential in that middle, with spin–orbit coupling in the valence edge. It and the interface energy are means of the cell's two interfaces. The interface energy is against the bulk semiconductor and the strained contact, whose strain energy is the learned potential's, at the chemical potentials given, which are in the middle of any range that is left free, and against the pure element for any added atoms. That with no reservoir has each cell at the potentials that favour it least, of those that the two crystals allow. A relaxation has settled once its forces are under 0.12 eV/Å and the next step promises under 0.03 eV, or once they are under 0.35 eV/Å and two steps have gained under 0.03 eV.", "check_against_measurements": {"summary": "This method failed its comparison with measurements on such contacts. Against published hole barriers of 38 contacts on bare or terminated diamond, it was 0.62 eV off (root mean square), and 0.31 eV too high on average. The difference between two contacts or terminations was 0.66 eV off, which ties with the 0.67 eV of predicting none. Compounds and interface energies are unchecked. That comparison came before terminated faces were made to keep their order, and a rerun of most of those cases was no better. The calculated gap is 5.30 eV, against a measured 5.47 (as quoted by Baumann and Nemanich, Journal of Applied Physics 83, 2072, 1998). So these values are this method's, and aren't known to be a real contact's.", "properties": {}}, "notes": ["with one cell, the barrier is that of the arrangement found, and another search could give a different one", "every interface is clean and at 0 K; the search lets the outer 3 to 4 Å of each crystal mix, which for a reactive metal can take up most or all of the contact, as that may be only 11 Å thick", "the search is short and can miss the lowest arrangement, and the barriers have no image lowering or band bending", "the k-mesh is shifted to leave out the zone's centre, so states at a band's very edge aren't sampled; a negative barrier means that the Fermi level lies in the band, and its size is rough", "VASP supplied the band edges' small steps from the k-mesh to the true extrema, and the spin–orbit shift", "each face has one terminating atom for each of its outer atoms, and the search favoured arrangements that keep that layer on it under the contact"], "caution": "Some of these results are doubtful; see the notes after them.", "electron_barrier_eV": 4.94, "hole_barrier_eV": 0.36, "hse06_band_gap_eV": 5.3, "interface_energy_J_per_m2": 3.94, "interface_energy_with_no_reservoir_J_per_m2": 3.94, "values_are": "means over the cells", "cells_without_a_result": 0, "barrier_standard_error_eV": 0.14, "barrier_standard_error_is": "from the 0.14 eV by which such a contact's cells usually scatter", "chemical_potentials_against_the_elements_eV": {"C": 0.0, "V": -0.66, "B": -0.99}, "cells": [{"contact_face": "(100)", "contact_strains_percent": [5.8, -6.8], "area_angstrom2": 50.7, "formula": "C144H16B34V51", "electron_barrier_eV": 4.94, "hole_barrier_eV": 0.36, "interface_energy_J_per_m2": 3.94, "k_mesh": [6, 4, 1], "largest_force_eV_per_angstrom": 0.255, "relaxation_settled": true, "thickest_mixed_layer_angstrom": 0.0, "contact_atoms": 85, "contact_atoms_over_3.6_angstrom_from_the_semiconductors": 83, "structure_from_the_learned_potential": {"lattice_angstrom": [[2.518, 5.035, 0.0], [-7.553, 5.035, 0.0], [-3.12, 0.201, 37.607]], "species": ["V", "V", "V", "B", "B", "B", "V", "V", "V", "B", "B", "B", "V", "V", "V", "V", "V", "V", "B", "B", "H", "H", "H", "H", "H", "H", "H", "H", "C", "C", "C", "C", "C", "C", "C", "C", "C", "C", "C", "C", "C", "C", "C", "C", "C", "C", "C", "C", "C", "C", "C", "C", "C", "C", "C", "C", "C", "C", "C", "C", "C", "C", "C", "C", "C", "C", "C", "C", "C", "C", "C", "C", "C", "C", "C", "C", "C", "C", "C", "C", "C", "C", "C", "C", "C", "C", "C", "C", "C", "C", "C", "C", "C", "C", "C", "C", "C", "C", "C", "C", "C", "C", "C", "C", "C", "C", "C", "C", "C", "C", "C", "C", "C", "C", "C", "C", "C", "C", "C", "C", "C", "C", "C", "C", "C", "C", "C", "C", "C", "C", "C", "C", "C", "C", "C", "C", "C", "C", "C", "C", "C", "C", "C", "C", "C", "C", "C", "C", "C", "C", "C", "C", "C", "C", "C", "C", "C", "C", "C", "C", "C", "C", "C", "C", "C", "C", "C", "C", "C", "C", "C", "C", "H", "H", "H", "H", "H", "H", "H", "H", "B", "B", "V", "V", "V", "V", "V", "V", "B", "B", "B", "V", "V", "V", "B", "B", "B", "V", "V", "V", "V", "V", "V", "B", "B", "B", "V", "V", "V", "B", "B", "B", "V", "V", "V", "V", "V", "V", "B", "B", "B", "V", "V", "V", "B", "B", "B", "V", "V", "V", "V", "V", "V", "B", "B", "B", "V", "V", "V", "B", "B", "B", "V", "V", "V"], "cartesian_positions_angstrom": [[-5.809, 8.076, -14.478], [-3.278, 6.409, -14.483], [-0.753, 4.749, -14.473], [-3.781, 8.659, -14.046], [-1.27, 7.031, -14.029], [1.257, 5.339, -14.014], [-5.351, 5.598, -13.482], [-2.826, 3.961, -13.474], [-0.314, 2.253, -13.408], [-1.861, 5.89, -12.817], [-4.398, 7.514, -12.816], [0.648, 4.202, -12.801], [-4.849, 9.735, -12.446], [0.133, 6.56, -12.405], [-2.384, 8.181, -12.359], [-6.213, 7.165, -11.74], [-1.157, 4.056, -11.703], [-3.649, 5.573, -11.648], [-5.63, 5.085, -11.376], [-3.045, 3.423, -11.363], [-6.283, 5.039, -8.94], [-6.301, 7.534, -8.939], [-3.773, 2.5, -8.942], [-3.768, 7.536, -8.939], [1.262, 5.039, -8.933], [-3.792, 5.017, -8.933], [-1.252, 5.049, -8.944], [-1.267, 2.502, -8.924], [-6.297, 5.482, -7.943], [-1.257, 7.099, -7.941], [-6.295, 7.091, -7.931], [-3.774, 7.098, -7.937], [1.259, 5.478, -7.932], [-1.259, 5.484, -7.936], [-3.777, 5.486, -7.939], [-1.255, 2.058, -7.926], [0.002, 2.425, -7.124], [0.001, 5.126, -7.122], [-5.033, 7.462, -7.125], [0.006, 0.096, -7.124], [-2.519, 5.132, -7.123], [-2.516, 2.423, -7.125], [-2.512, 7.454, -7.125], [-5.038, 5.128, -7.132], [0.001, 3.774, -6.308], [-5.032, 8.812, -6.31], [-2.519, 3.776, -6.314], [-5.036, 3.778, -6.315], [-2.515, 6.294, -6.137], [-0.001, 1.252, -6.138], [-5.036, 6.292, -6.139], [-0.003, 6.296, -6.137], [-1.261, 3.772, -5.387], [1.263, 3.774, -5.386], [-3.777, 3.774, -5.385], [-3.775, 8.815, -5.386], [-1.261, 6.297, -5.289], [-3.775, 6.294, -5.291], [-1.261, 1.259, -5.288], [-6.294, 6.29, -5.288], [-1.258, 5.027, -4.45], [1.257, 2.525, -4.447], [1.26, 5.023, -4.447], [-3.777, 5.027, -4.446], [-1.261, 2.527, -4.442], [-3.775, 2.525, -4.444], [-3.774, 7.563, -4.45], [-6.296, 5.023, -4.444], [-5.036, 7.553, -3.561], [-7.553, 5.036, -3.561], [-2.518, 5.036, -3.561], [-2.518, 7.553, -3.561], [-5.036, 5.036, -3.561], [0.0, 2.518, -3.561], [0.0, 5.036, -3.561], [-2.518, 2.518, -3.561], [-5.036, 8.812, -2.67], [0.0, 1.259, -2.67], [-2.518, 6.294, -2.67], [-5.036, 3.777, -2.67], [-5.036, 6.294, -2.67], [0.0, 3.777, -2.67], [0.0, 6.294, -2.67], [-2.518, 3.777, -2.67], [-3.777, 6.294, -1.78], [-3.777, 8.812, -1.78], [-1.259, 3.777, -1.78], [-1.259, 6.294, -1.78], [-3.777, 3.777, -1.78], [-6.294, 6.294, -1.78], [1.259, 3.777, -1.78], [-1.259, 1.259, -1.78], [-3.777, 7.553, -0.89], [-6.294, 5.036, -0.89], [-1.259, 5.036, -0.89], [-3.777, 2.518, -0.89], [-3.777, 5.036, -0.89], [-6.294, 7.553, -0.89], [1.259, 5.036, -0.89], [-1.259, 2.518, -0.89], [-2.518, 5.036, 0.0], [-2.518, 7.553, 0.0], [0.0, 2.518, 0.0], [0.0, 5.036, 0.0], [-2.518, 2.518, 0.0], [-5.036, 5.036, 0.0], [-5.036, 7.553, 0.0], [-7.553, 5.036, 0.0], [-2.518, 6.294, 0.89], [-5.036, 3.777, 0.89], [0.0, 3.777, 0.89], [0.0, 6.294, 0.89], [-2.518, 3.777, 0.89], [-5.036, 6.294, 0.89], [-5.036, 8.812, 0.89], [0.0, 1.259, 0.89], [-1.259, 3.777, 1.78], [-1.259, 6.294, 1.78], [-6.294, 6.294, 1.78], [1.259, 3.777, 1.78], [-1.259, 1.259, 1.78], [-3.777, 3.777, 1.78], [-3.777, 6.294, 1.78], [-3.777, 8.812, 1.78], [-1.259, 5.036, 2.67], [-1.259, 7.553, 2.67], [-6.294, 7.553, 2.67], [1.259, 5.036, 2.67], [-1.259, 2.518, 2.67], [-3.777, 5.036, 2.67], [-3.777, 7.553, 2.67], [-6.294, 5.036, 2.67], [0.0, 2.518, 3.561], [0.0, 5.036, 3.561], [-5.036, 5.036, 3.561], [-5.036, 7.553, 3.561], [-7.553, 5.036, 3.561], [-2.518, 2.518, 3.561], [-2.518, 5.036, 3.561], [-2.518, 7.553, 3.561], [0.006, 3.776, 4.408], [-2.514, 3.774, 4.404], [-5.035, 3.775, 4.404], [-5.031, 8.814, 4.402], [-5.038, 6.296, 4.501], [-2.517, 6.296, 4.497], [0.003, 6.295, 4.496], [0.0, 1.255, 4.496], [-3.774, 3.774, 5.251], [-1.256, 3.774, 5.25], [1.267, 3.774, 5.255], [-3.775, 8.81, 5.25], [-1.256, 6.294, 5.422], [-3.774, 6.292, 5.424], [-1.258, 1.258, 5.424], [-6.299, 6.294, 5.428], [-3.776, 4.94, 6.237], [-3.775, 2.607, 6.239], [-1.256, 2.611, 6.237], [-6.295, 4.937, 6.236], [-1.257, 4.94, 6.236], [1.262, 4.943, 6.239], [1.259, 2.609, 6.243], [-3.777, 7.647, 6.241], [-2.516, 4.585, 7.051], [-5.034, 9.618, 7.053], [-2.514, 8.006, 7.048], [-5.033, 4.586, 7.048], [-5.037, 8.001, 7.055], [0.002, 4.584, 7.046], [0.001, 2.966, 7.056], [-2.515, 2.967, 7.051], [-5.031, 10.069, 8.05], [-2.519, 5.012, 8.058], [0.009, 5.029, 8.051], [-2.514, 7.574, 8.058], [-5.038, 5.004, 8.055], [-0.004, 2.532, 8.056], [-5.041, 7.575, 8.066], [-2.513, 2.527, 8.052], [-5.658, 4.674, 10.608], [-0.693, 1.302, 10.603], [-5.12, 9.219, 10.887], [-0.063, 5.698, 10.936], [-2.553, 7.627, 10.976], [-6.387, 6.613, 11.596], [-1.355, 3.2, 11.638], [-3.921, 5.058, 11.681], [-1.865, 5.556, 12.032], [0.643, 3.865, 12.05], [-4.374, 7.278, 12.05], [-3.423, 2.468, 12.642], [-0.913, 0.76, 12.708], [-5.941, 4.158, 12.714], [-2.477, 4.419, 13.246], [0.049, 2.725, 13.262], [-4.992, 6.132, 13.279], [-0.467, 5.006, 13.708], [-5.495, 8.38, 13.72], [-2.963, 6.714, 13.713], [-4.216, 4.208, 14.538], [-6.741, 5.879, 14.539], [-1.706, 2.513, 14.523], [-3.722, 8.627, 14.931], [1.306, 5.259, 14.928], [-1.202, 6.942, 14.92], [-4.685, 6.659, 15.548], [0.341, 3.294, 15.547], [-2.172, 4.978, 15.542], [-5.65, 4.696, 16.18], [-0.619, 1.333, 16.176], [-3.131, 3.012, 16.17], [-2.629, 7.441, 16.572], [-5.15, 9.118, 16.575], [-0.116, 5.759, 16.571], [-3.889, 4.923, 17.399], [-6.409, 6.6, 17.399], [-1.374, 3.241, 17.397], [-4.391, 7.21, 17.795], [0.642, 3.851, 17.794], [-1.875, 5.53, 17.795], [-5.945, 4.138, 18.422], [-0.913, 0.779, 18.42], [-3.429, 2.458, 18.421], [-4.982, 6.104, 19.045], [0.051, 2.745, 19.045], [-2.466, 4.425, 19.045], [-2.965, 6.714, 19.444], [-5.484, 8.391, 19.442], [-0.45, 5.032, 19.442], [-4.222, 4.193, 20.272], [-6.742, 5.87, 20.268], [-1.709, 2.511, 20.271], [-3.72, 8.623, 20.665], [1.311, 5.26, 20.661], [-1.208, 6.944, 20.67], [-4.682, 6.661, 21.294], [0.344, 3.295, 21.294], [-2.17, 4.977, 21.299], [-5.645, 4.698, 21.914], [-0.617, 1.33, 21.91], [-3.136, 3.013, 21.921], [-2.634, 7.44, 22.318], [-5.152, 9.11, 22.304], [-0.124, 5.745, 22.304]]}, "structure_relaxed_in_r2scan": {"lattice_angstrom": [[2.518, 5.035, 0.0], [-7.553, 5.035, 0.0], [-3.12, 0.215, 37.584]], "species": ["V", "V", "V", "B", "B", "B", "V", "V", "V", "B", "B", "B", "V", "V", "V", "V", "V", "V", "B", "B", "H", "H", "H", "H", "H", "H", "H", "H", "C", "C", "C", "C", "C", "C", "C", "C", "C", "C", "C", "C", "C", "C", "C", "C", "C", "C", "C", "C", "C", "C", "C", "C", "C", "C", "C", "C", "C", "C", "C", "C", "C", "C", "C", "C", "C", "C", "C", "C", "C", "C", "C", "C", "C", "C", "C", "C", "C", "C", "C", "C", "C", "C", "C", "C", "C", "C", "C", "C", "C", "C", "C", "C", "C", "C", "C", "C", "C", "C", "C", "C", "C", "C", "C", "C", "C", "C", "C", "C", "C", "C", "C", "C", "C", "C", "C", "C", "C", "C", "C", "C", "C", "C", "C", "C", "C", "C", "C", "C", "C", "C", "C", "C", "C", "C", "C", "C", "C", "C", "C", "C", "C", "C", "C", "C", "C", "C", "C", "C", "C", "C", "C", "C", "C", "C", "C", "C", "C", "C", "C", "C", "C", "C", "C", "C", "C", "C", "C", "C", "C", "C", "C", "C", "H", "H", "H", "H", "H", "H", "H", "H", "B", "B", "V", "V", "V", "V", "V", "V", "B", "B", "B", "V", "V", "V", "B", "B", "B", "V", "V", "V", "V", "V", "V", "B", "B", "B", "V", "V", "V", "B", "B", "B", "V", "V", "V", "V", "V", "V", "B", "B", "B", "V", "V", "V", "B", "B", "B", "V", "V", "V", "V", "V", "V", "B", "B", "B", "V", "V", "V", "B", "B", "B", "V", "V", "V"], "cartesian_positions_angstrom": [[-5.809, 8.066, -14.486], [-3.285, 6.397, -14.484], [-0.761, 4.76, -14.472], [-3.781, 8.645, -14.061], [-1.281, 7.015, -14.035], [1.259, 5.342, -13.992], [-5.345, 5.589, -13.482], [-2.828, 3.954, -13.479], [-0.308, 2.262, -13.378], [-1.872, 5.892, -12.839], [-4.392, 7.502, -12.845], [0.65, 4.21, -12.789], [-4.821, 9.701, -12.462], [0.126, 6.546, -12.411], [-2.393, 8.161, -12.356], [-6.161, 7.169, -11.714], [-1.181, 4.134, -11.686], [-3.638, 5.536, -11.634], [-5.626, 5.054, -11.37], [-3.054, 3.41, -11.37], [-6.293, 5.054, -8.95], [-6.3, 7.532, -8.95], [-3.776, 2.489, -8.945], [-3.773, 7.539, -8.949], [1.26, 5.048, -8.958], [-3.785, 5.037, -8.952], [-1.262, 5.049, -8.955], [-1.266, 2.483, -8.952], [-6.297, 5.475, -7.943], [-1.258, 7.102, -7.938], [-6.297, 7.095, -7.937], [-3.774, 7.103, -7.943], [1.258, 5.473, -7.949], [-1.26, 5.481, -7.941], [-3.778, 5.481, -7.947], [-1.262, 2.059, -7.942], [-0.006, 2.428, -7.138], [0.0, 5.123, -7.134], [-5.035, 7.463, -7.137], [-0.001, 0.086, -7.134], [-2.521, 5.125, -7.136], [-2.517, 2.427, -7.132], [-2.517, 7.461, -7.131], [-5.037, 5.126, -7.135], [-0.001, 3.773, -6.321], [-5.037, 8.811, -6.32], [-2.517, 3.776, -6.325], [-5.036, 3.777, -6.325], [-2.52, 6.292, -6.142], [0.002, 1.255, -6.145], [-5.031, 6.293, -6.145], [-0.0, 6.296, -6.142], [-1.261, 3.779, -5.394], [1.258, 3.772, -5.392], [-3.777, 3.775, -5.397], [-3.776, 8.808, -5.394], [-1.261, 6.29, -5.295], [-3.776, 6.295, -5.291], [-1.257, 1.256, -5.293], [-6.291, 6.295, -5.296], [-1.26, 5.026, -4.448], [1.259, 2.522, -4.449], [1.26, 5.023, -4.451], [-3.776, 5.024, -4.452], [-1.26, 2.526, -4.453], [-3.774, 2.524, -4.453], [-3.777, 7.561, -4.448], [-6.296, 5.026, -4.454], [-5.036, 7.553, -3.561], [-7.553, 5.036, -3.561], [-2.518, 5.036, -3.561], [-2.518, 7.553, -3.561], [-5.036, 5.036, -3.561], [0.0, 2.518, -3.561], [0.0, 5.036, -3.561], [-2.518, 2.518, -3.561], [-5.036, 8.812, -2.67], [0.0, 1.259, -2.67], [-2.518, 6.294, -2.67], [-5.036, 3.777, -2.67], [-5.036, 6.294, -2.67], [0.0, 3.777, -2.67], [0.0, 6.294, -2.67], [-2.518, 3.777, -2.67], [-3.777, 6.294, -1.78], [-3.777, 8.812, -1.78], [-1.259, 3.777, -1.78], [-1.259, 6.294, -1.78], [-3.777, 3.777, -1.78], [-6.294, 6.294, -1.78], [1.259, 3.777, -1.78], [-1.259, 1.259, -1.78], [-3.777, 7.553, -0.89], [-6.294, 5.036, -0.89], [-1.259, 5.036, -0.89], [-3.777, 2.518, -0.89], [-3.777, 5.036, -0.89], [-6.294, 7.553, -0.89], [1.259, 5.036, -0.89], [-1.259, 2.518, -0.89], [-2.518, 5.036, 0.0], [-2.518, 7.553, 0.0], [0.0, 2.518, 0.0], [0.0, 5.036, 0.0], [-2.518, 2.518, 0.0], [-5.036, 5.036, 0.0], [-5.036, 7.553, 0.0], [-7.553, 5.036, 0.0], [-2.518, 6.294, 0.89], [-5.036, 3.777, 0.89], [0.0, 3.777, 0.89], [0.0, 6.294, 0.89], [-2.518, 3.777, 0.89], [-5.036, 6.294, 0.89], [-5.036, 8.812, 0.89], [0.0, 1.259, 0.89], [-1.259, 3.777, 1.78], [-1.259, 6.294, 1.78], [-6.294, 6.294, 1.78], [1.259, 3.777, 1.78], [-1.259, 1.259, 1.78], [-3.777, 3.777, 1.78], [-3.777, 6.294, 1.78], [-3.777, 8.812, 1.78], [-1.259, 5.036, 2.67], [-1.259, 7.553, 2.67], [-6.294, 7.553, 2.67], [1.259, 5.036, 2.67], [-1.259, 2.518, 2.67], [-3.777, 5.036, 2.67], [-3.777, 7.553, 2.67], [-6.294, 5.036, 2.67], [0.0, 2.518, 3.561], [0.0, 5.036, 3.561], [-5.036, 5.036, 3.561], [-5.036, 7.553, 3.561], [-7.553, 5.036, 3.561], [-2.518, 2.518, 3.561], [-2.518, 5.036, 3.561], [-2.518, 7.553, 3.561], [0.004, 3.777, 4.406], [-2.511, 3.776, 4.406], [-5.025, 3.776, 4.406], [-5.027, 8.812, 4.406], [-5.033, 6.294, 4.503], [-2.516, 6.295, 4.503], [-0.0, 6.295, 4.503], [0.001, 1.258, 4.504], [-3.768, 3.776, 5.26], [-1.253, 3.772, 5.259], [1.265, 3.772, 5.254], [-3.767, 8.812, 5.257], [-1.258, 6.29, 5.435], [-3.774, 6.292, 5.434], [-1.259, 1.258, 5.434], [-6.293, 6.294, 5.432], [-3.774, 4.945, 6.248], [-3.773, 2.603, 6.249], [-1.259, 2.605, 6.249], [-6.29, 4.945, 6.247], [-1.259, 4.942, 6.248], [1.26, 4.943, 6.245], [1.259, 2.606, 6.246], [-3.774, 7.641, 6.249], [-2.517, 4.583, 7.058], [-5.034, 9.629, 7.058], [-2.514, 8.01, 7.051], [-5.032, 4.596, 7.06], [-5.035, 8.006, 7.052], [0.001, 4.582, 7.052], [0.001, 2.96, 7.059], [-2.517, 2.962, 7.061], [-5.03, 10.07, 8.062], [-2.525, 5.006, 8.068], [0.01, 5.016, 8.064], [-2.516, 7.581, 8.066], [-5.041, 5.012, 8.07], [-0.002, 2.532, 8.065], [-5.032, 7.572, 8.059], [-2.519, 2.536, 8.07], [-5.665, 4.7, 10.574], [-0.686, 1.312, 10.574], [-5.136, 9.255, 10.845], [-0.041, 5.62, 10.895], [-2.613, 7.622, 10.923], [-6.381, 6.63, 11.563], [-1.348, 3.21, 11.619], [-3.953, 5.09, 11.668], [-1.87, 5.545, 11.998], [0.65, 3.863, 12.048], [-4.382, 7.287, 12.054], [-3.43, 2.458, 12.587], [-0.911, 0.765, 12.686], [-5.947, 4.166, 12.689], [-2.481, 4.413, 13.202], [0.059, 2.74, 13.244], [-4.993, 6.145, 13.269], [-0.461, 4.995, 13.682], [-5.49, 8.393, 13.693], [-2.966, 6.724, 13.695], [-4.224, 4.22, 14.498], [-6.748, 5.89, 14.506], [-1.708, 2.514, 14.484], [-3.717, 8.631, 14.912], [1.312, 5.261, 14.91], [-1.196, 6.944, 14.896], [-4.689, 6.673, 15.53], [0.342, 3.3, 15.527], [-2.175, 4.987, 15.518], [-5.653, 4.708, 16.153], [-0.627, 1.35, 16.151], [-3.135, 3.024, 16.139], [-2.625, 7.45, 16.541], [-5.149, 9.128, 16.549], [-0.117, 5.768, 16.54], [-3.888, 4.935, 17.373], [-6.408, 6.611, 17.377], [-1.375, 3.251, 17.374], [-4.394, 7.224, 17.774], [0.634, 3.865, 17.775], [-1.879, 5.543, 17.774], [-5.947, 4.148, 18.398], [-0.912, 0.786, 18.395], [-3.43, 2.467, 18.397], [-4.976, 6.104, 19.019], [0.053, 2.745, 19.02], [-2.462, 4.426, 19.02], [-2.966, 6.718, 19.419], [-5.486, 8.393, 19.416], [-0.454, 5.034, 19.42], [-4.224, 4.201, 20.253], [-6.745, 5.877, 20.244], [-1.716, 2.52, 20.252], [-3.715, 8.619, 20.642], [1.312, 5.261, 20.64], [-1.207, 6.946, 20.654], [-4.684, 6.669, 21.266], [0.348, 3.296, 21.263], [-2.166, 4.982, 21.276], [-5.653, 4.708, 21.883], [-0.625, 1.338, 21.88], [-3.146, 3.025, 21.898], [-2.634, 7.455, 22.309], [-5.146, 9.116, 22.287], [-0.117, 5.749, 22.295]]}}], "notes_on_the_results": {"notes": ["at hole barriers under 0.59 eV the Fermi level is inside r²SCAN's own valence band, whose holes may hold the barrier up"]}, "run_times": ["structure search with the learned potential PET-MAD (245 atoms): 1,603 s on 16 vCPUs (Intel Xeon).", "r²SCAN relaxation in our DFT code (245 atoms): 360 s on 16 vCPUs (AMD EPYC).", "r²SCAN single point in our DFT code (245 atoms): 1,826 s on 16 vCPUs (Intel Xeon)."]}